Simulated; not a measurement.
{"formula": "TeO2", "space_group": "C2/c", "property": "point defect", "of": {"defect": "C on O's site"}, "method": {"name": "r²SCAN+rVV10 supercell at one k-point, searched from several starting structures in PBEsol, corrected for its size, and set against HSE06's band edges", "program": "VASP 6.6.1, with our DFT code for the band edges and the permittivity, and pydefect 0.10.1 for the correction", "known_error": "Twenty-four acceptors' levels were 0.26 eV from measured ones on average, and mostly too deep; formation energies were 0.5 eV off for Schottky and Frenkel pairs, nearly all in halides, and a like calculation of neutral oxygen vacancies was 0.8 eV off."}, "notes": ["Charges from +4 to −2 were calculated, in a supercell of 48 atoms whose images lie 9.5 Å apart. There, at one mean-value k-point, away from Γ, VASP relaxed 25 defect structures with PBEsol, and then, with r²SCAN+rVV10, the best at each charge that the defect held. A relaxation stops, often at its first step in the second functional, once it is predicted to gain under 4 meV more in the first or 8 meV in the second, and that gain is counted. One that runs out of steps may have up to 50 meV left. The size correction (after Kumagai and Oba) uses a static permittivity of 5 to 21 by axis.", "The remaining notes are on the crystal's structure and ground state.", "The gap in r²SCAN+rVV10 is typically 20 to 30% too narrow, by our tests."], "caution": "Some of these results are doubtful; see the notes after them.", "structure": {"cell": {"a": 7.236, "b": 4.925, "c": 5.256, "beta": 101}, "sites": [["Te", "4e", 0, 0.1785, 0.25], ["O", "8f", 0.1559, 0.0791, 0.6155]], "relaxed_in": "r²SCAN+rVV10", "starting_structure": "a calculated one from the Alexandria database"}, "values": {"stable_charges": null, "transition_levels": null, "formation_energy_with_fermi_level_at_valence_band_top_eV": null, "formation_energy_with_fermi_level_in_mid_gap_eV": null}, "ground_state": {"method": "r²SCAN+rVV10", "program": "our DFT code", "energy_above_hull_meV_per_atom": 11, "magnetic_order": "none"}, "notes_on_the_results": {"notes": ["The band edges are HSE06's, by our DFT code, 3.8 eV apart. Aligned by the mean electrostatic potential, HSE06's valence-band top lies 0.49 eV below r²SCAN+rVV10's, and its conduction-band bottom 0.29 eV above r²SCAN+rVV10's, whose gap is 2.99 eV with the supercell's settings. These values leave out spin–orbit coupling, which narrows the ground state's gap by 0.05 eV. Unless it is said below, a deep level stays put while those edges move, so its depth changes by that edge's shift.", "The defect's levels aren't settled, since at a charge of +4 the whole cell rearranged. Started from the same rearrangement, the perfect supercell gains nothing that matters in PBEsol, so the rearrangement is the defect's own, and reaches too far for this cell.", "The study goes on without counting those runs of the defect, so none of the numbers below is settled. As the Fermi level rises through the gap, the defect's charge goes from +4 to +2, then +1, then 0, then −2. (+4/+2) lies 0.68 eV above the valence-band top and 3.09 eV below the conduction-band bottom. It takes more than one electron at once (negative U), and there the charge +3 lies 0.19 eV higher. (+2/+1) lies 1.81 eV above the valence-band top and 1.96 eV below the conduction-band bottom. (+1/0) lies 2.08 eV above the valence-band top and 1.69 eV below the conduction-band bottom. (0/−2) lies 2.19 eV above the valence-band top and 1.58 eV below the conduction-band bottom. It takes more than one electron at once, but there the charge −1 lies 0.05 eV higher, so near that a negative U isn't shown.", "At a charge of −2, it has 3 Te at 2.02 to 2.08 Å, where O had 2 Te at 1.92 to 2.09 Å, and lies 0.3 Å off the site. At a charge of 0, it has 1 O at 1.17 Å, where O had 2 Te at 1.92 to 2.09 Å (of which 2 Te are now 2.65 to 2.79 Å away), and lies 2.0 Å off the site, and 2 O atoms have moved 1.0 to 1.2 Å off their sites. At a charge of +1, with one unpaired electron and 73% of the atoms' spin on two Te and one C, it has 1 O at 1.17 Å, where O had 2 Te at 1.92 to 2.09 Å (of which 2 Te are now 2.49 Å away), and lies 1.7 Å off the site, and 2 Te atoms have moved 0.7 to 0.9 Å off their sites. At a charge of +2, it has 1 O at 1.17 Å, where O had 2 Te at 1.92 to 2.09 Å (of which 2 Te are now 2.34 Å away), and lies 1.7 Å off the site, and one Te atom has moved 0.9 Å off its site. At a charge of +4, it has 1 O at 1.14 Å, where O had 2 Te at 1.92 to 2.09 Å (of which 2 Te are now 2.78 to 2.98 Å away), and lies 0.7 Å off the site, and one Te atom has moved 1.4 Å off its site.", "Formation energy, not settled: 5.16 eV with the Fermi level in mid-gap (0.10 eV at the valence-band top and 2.20 eV at the conduction-band bottom), under the conditions of growth that favour the defect most, with chemical potentials, counted from the elements at 0 K, of −0.82 eV for C and −1.67 eV for O, in equilibrium with elemental Te and solid CO₂ from the Materials Project.", "At a charge of +2 the defect can capture an electron from the conduction-band bottom, which frees 1.96 eV. Its luminescence isn't settled, since its levels aren't, so these numbers are only for information. The atoms then move, by 7.2 amu^½ Å in mass-weighted distance, and give 0.63 eV to phonons, so the emission peaks at 1.33 eV. Of that relaxation, 0.20 eV is the correction for the cell's size, mostly for the ions' polarisation beyond it. The motion and its forces are only those within the cell. By the forces that set off that motion, the phonons' mean energy is 54 meV, and so the Huang–Rhys factor is 12. That makes the band 0.44 eV wide at half its height in the cold, and 0.49 eV at 300 K. The two states' parabolas cross 0.70 eV up, which is the classical barrier to capture without light. Any error in HSE06's gap passes into these energies.", "At a charge of +4, +3 and −2 at least one starting structure didn't settle, or rearranged the whole cell, and is left out.", "These further numbers aren't settled. Another state at a charge of +4 isn't counted, since the whole cell rearranged. If it is counted, then by r²SCAN+rVV10's own states, at +4, +3, +2, +1, 0, −1 and −2, (+4/+2) lies 0.78 eV above the valence-band top.", "No charge more positive than +4 was calculated, though it may reach one, so a level may be missing, and the formation energy too high. At a charge of 0 it has moved so far that it is really an interstitial beside a vacancy. Only the nearest neighbours are listed, so longer bonds may be left out.", "The remaining notes are on the crystal's structure and ground state.", "The crystal lies 11 meV per atom above another structure of this formula, a measured one (COD 1530871) in space group P4_32_12, whose strongest bonds, judged by their lengths, form a three-dimensional network."]}, "run_times": {"this_property": ["Our DFT code, r²SCAN single point, 2 runs (6 atoms): 4 s (128 k-points) and 5 s (400 k-points) on 4 vCPUs (AMD EPYC).", "Our DFT code, r²SCAN single point with band energies, 3 runs (6 atoms, 128 k-points): from 5 s (bands at 58 k-points) to 10 s (bands at 180 k-points) on 4 vCPUs (AMD EPYC), summing to 20 s.", "Our DFT code, HSE06 single point with band energies (6 atoms, 75 k-points, bands at 4 k-points): 20 s on 16 vCPUs (AMD EPYC).", "Our DFT code, r²SCAN single point with band energies (6 atoms, 192 k-points, bands at 4 k-points): 8 s on 4 vCPUs (AMD EPYC).", "Our DFT code, r²SCAN DFPT Γ-point phonons, permittivity and Born charges with their ground state (6 atoms, 128 k-points, further k-points of its own for the field's response): 16 s on 16 vCPUs (AMD EPYC).", "pydefect, finite-size charge corrections, 30 runs: 2 to 3 s each on 4 vCPUs (AMD EPYC), summing to 88 s.", "Its runs, timed or not, include those on the perfect crystal, and any on an element, but not those behind its hull of competing phases."]}}